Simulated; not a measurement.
{"formula": "PbZnO2", "space_group": "Pmn2_1", "property": "spin–orbit splittings at the band edges", "method": {"name": "r²SCAN with spin–orbit coupling", "program": "dft", "known_error": "In our tests on 11 semiconductors with no atom heavier than tellurium, r²SCAN's split-off energies were typically 5% under the measured ones (in Carrier and Wei, arXiv:cond-mat/0403409), while its gaps are usually too narrow, and its spin splittings have had only one test against measurement (Sakano et al., arXiv:1205.3005)."}, "notes": ["The bands, and so the gap, were made self-consistent with spin–orbit coupling, with no atom moved.", "Coordinates of k are in the reciprocal axes of the conventional cell.", "The remaining notes are on the crystal's structure and ground state.", "The gap in r²SCAN+rVV10 is typically 20 to 30% too narrow, by our tests.", "With spin–orbit coupling a gap in r²SCAN+rVV10 is usually too narrow, so it needn't be nearer the real one than the gap without."], "values": {"r²SCAN_gap_without_the_coupling_eV": 2.75, "r²SCAN_gap_with_the_coupling_eV": 2.61, "valence_top_at": "near k = (0.03, 0.5, 0.27)", "conduction_bottom_at": "near k = (0.43, 0.01, 0)", "valence_spin_splitting_meV": 2, "conduction_spin_splitting_meV": 230, "conduction_spin_splitting_coefficient_α_eV_Å": 3.1}, "structure": {"cell": {"a": 3.423, "b": 9.233, "c": 4.001}, "sites": [["Pb", "2a", 0, 0.1706, 0], ["Zn", "2a", 0, 0.5864, 0.0554], ["O", "2a", 0, 0.4037, 0.8125], ["O", "2a", 0, 0.7727, 0.8353]], "relaxed_in": "r²SCAN+rVV10", "starting_structure": "a calculated one from the Alexandria database"}, "ground_state": {"method": "r²SCAN+rVV10", "program": "dft", "energy_above_hull_meV_per_atom": 61, "magnetic_order": "none"}, "notes_on_the_results": {"notes": ["Without the coupling, neither edge is a threefold level that lies clear of the other bands, so no split-off energy is given.", "Spins at the valence edge: the band's two branches lie 1.8 meV apart. The edge is a valley away from the k-points at which time reversal makes them meet, so it has no linear coefficient. Of such points the band comes nearest to the edge at Γ, 238 meV lower, near which its branches part by 2αk, with α of 0.09 eV Å along [0 1 0] and next to nothing across it.", "Spins at the conduction edge: the band's two branches lie 228 meV apart. The edge lies 0.130 Å⁻¹ from the zone-boundary point k = (0.5, 0, 0), where time reversal makes them meet, and 204 meV lower than the band there. Near that point they part by 2αk, with a linear coefficient α of 3.06 eV Å along [1 0 0] and next to nothing across it. The spins keep mostly to one axis, along [0 1 0]. Their component along it makes up 100% of their squared length, with each direction of k weighted by its splitting squared. Rashba's pattern makes up 50% of the spins' squared length, with the same weights."]}, "run_times": {"this_property": ["r²SCAN single point, 2 runs (8 atoms): 8 s (72 k-points) and 15 s (288 k-points) on 4 vCPUs (Intel Xeon).", "r²SCAN single point with band energies, 3 runs (8 atoms, 72 k-points): from 14 s (bands at 62 k-points) to 23 s (bands at 122 k-points) on 4 vCPUs (Intel Xeon), summing to 55 s.", "r²SCAN+SOC single point with band energies (8 atoms, 72 k-points, with a search for the band edges over many further k-points): 31 s on 16 vCPUs (Intel Xeon).", "Together these used 13 vCPU-minutes."]}}